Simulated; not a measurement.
{"formula": "BaCaTe4", "space_group": "P4/nbm", "property": "point defect", "of": {"defect": "Ca vacancy"}, "method": {"name": "r²SCAN+rVV10 supercell at one k-point, searched from several starting structures in PBEsol, corrected for its size, and set against HSE06's band edges", "program": "VASP 6.6.1, with our DFT code for the band edges and the permittivity, and pydefect 0.10.1 for the correction", "known_error": "This sort of defect wasn't checked systematically, but donors' levels deeper than 0.1 eV were 0.4 eV from measured ones on average, and anion vacancies' 0.6 eV; formation energies were 0.5 eV off for Schottky and Frenkel pairs, nearly all in halides, and a like calculation of neutral oxygen vacancies was 0.8 eV off."}, "notes": ["Charges from +2 to −2 were calculated, in a supercell of 48 atoms whose images lie 13.0 Å apart. There, at one mean-value k-point, away from Γ, VASP relaxed 15 defect structures with PBEsol, and then, with r²SCAN+rVV10, the best at each charge that the defect held. A relaxation stops, often at its first step in the second functional, once it is predicted to gain under 4 meV more in the first or 8 meV in the second, and that gain is counted. One that runs out of steps may have up to 50 meV left. The size correction (after Kumagai and Oba) uses a static permittivity of 10.6 to 14.0 by axis.", "Two or more of the vacancy's holes can bond the anions around it in many ways, and the search began from few of those. In our tests on cations' vacancies a wider one lowered some states by over 1 eV, and changed the stable charges of 25 of 38, mostly by adding a positive one low in the gap. So at the charges that hold that many holes the energy may be too high, and a stable charge or a level may be missing or wrong. Whether a charge more positive than −1 is stable isn't known, since that turns on an energy that this method can't give."], "caution": "Some of these results are doubtful; see the notes after them.", "values": {"host_band_gap_eV": 0.85, "stable_charges": [-1, -2], "further_charges_may_be_stable": true, "transition_levels": [{"charges": "-1/-2", "above_valence_band_eV": null, "below_conduction_band_eV": null}], "formation_energy_with_fermi_level_at_valence_band_top_eV": {"-1": null, "-2": 0.82}, "formation_energy_with_fermi_level_in_mid_gap_eV": -0.03, "growth_for_these_energies": {"favours_the_defect": "most", "chemical_potentials_from_elements_at_0_K_eV": {"Ca": -3.85}, "in_equilibrium_with": ["the phases into which the crystal would decompose, in its place", "elemental Te", "solid CaTe from the Materials Project"]}, "opposite_growth": {"chemical_potentials_from_elements_at_0_K_eV": {"Ca": -3.81}, "in_equilibrium_with": ["the phases into which the crystal would decompose, in its place", "solid BaTe₃ from the Materials Project", "solid CaTe from the Materials Project", "solid BaTe₂ from the Materials Project"], "adds_to_formation_energy_eV": 0.04}}, "structure": {"origin_choice": 2, "cell": {"a": 7.005, "c": 8.461}, "sites": [["Ba", "2a", 0.25, 0.25, 0], ["Ca", "2b", 0.25, 0.25, 0.5], ["Te", "8m", 0.1091, 0.8909, 0.2734]], "relaxed_in": "r²SCAN+rVV10", "starting_structure": "a calculated one from the Alexandria database"}, "ground_state": {"method": "r²SCAN+rVV10", "program": "our DFT code", "energy_above_hull_meV_per_atom": 34, "magnetic_order": "none"}, "notes_on_the_results": {"notes": ["Aligned by the mean electrostatic potential, HSE06's valence-band top lies 0.20 eV below r²SCAN+rVV10's, and its conduction-band bottom 0.20 eV above r²SCAN+rVV10's, whose gap is 0.46 eV with the supercell's settings. These values leave out spin–orbit coupling, which narrows the ground state's gap by 0.05 eV. Unless it is said below, a deep level stays put while those edges move, so its depth changes by that edge's shift.", "The level (−1/−2) isn't settled: at a charge of −1, its hole might trap itself in so polar a crystal, and no distortion that would trap it was calculated. It isn't known whether the defect can turn positive.", "At a charge of −2, its 8 nearest Te (at first 3.31 Å away) move by up to 0.1 Å outwards and 0.1 Å inwards.", "These energies put the crystal 34 meV per atom above its competing phases of other formulas, so it is taken as level with them, which narrows the chemical potentials' range or fixes them.", "These further numbers aren't settled. With a calculated band mass of 0.36 free-electron masses, a hydrogen-like model would bind the hole at a charge of −1 by roughly 0.12 eV.", "These numbers aren't settled, and are only for information. With the Fermi level at the valence-band top, the formation energy came out at 2.74 eV at a charge of +2, 1.85 eV at +1, 0.67 eV or less at 0 and 0.70 eV or less at −1. A bound isn't a run's energy, but that of the next charge with a weakly bound carrier added.", "With the Fermi level less than 0.44 eV below the conduction-band bottom its energy is below zero, so it would form until it had pushed the Fermi level back.", "The remaining notes are on the crystal's structure and ground state.", "In r²SCAN+rVV10, a gap as narrow as this crystal's is often half the real one, or less."]}, "run_times": {"this_property": ["Our DFT code, r²SCAN single point, 2 runs (12 atoms): 8 s (36 k-points) and 15 s (96 k-points) on 4 vCPUs.", "Our DFT code, r²SCAN single point with band energies, 3 runs (12 atoms): from 11 s (54 k-points, bands at 4 k-points) to 2.0 min (64 k-points, bands at 39 k-points) on 4 vCPUs, summing to 2.4 min.", "Our DFT code, HSE06 single point with band energies (12 atoms, 32 k-points, bands at 1 k-point): 91 s on 16 vCPUs (Intel Xeon 6975P-C).", "Our DFT code, r²SCAN DFPT Γ-point phonons, permittivity and Born charges with their ground state (12 atoms, 64 k-points, further k-points of its own for the field's response): 81 s on 16 vCPUs (AMD EPYC).", "pydefect, finite-size charge corrections, 15 runs: 2 to 3 s each on 4 vCPUs, summing to 42 s.", "Its runs, timed or not, include those on the perfect crystal, and any on an element, but not those behind its hull of competing phases."]}}